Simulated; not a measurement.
{"formula": "RhNb3Se6", "space_group": "P6_322", "property": "Bader charges", "method": {"name": "r²SCAN, with Bader's analysis of the density", "program": "our DFT code", "known_error": "In our tests on over 100 crystals, our DFT code's and VASP's mean charges of an element differed by 0.01 e in the median, and by about 0.3 e at most, in perchlorates, where our DFT code's match a calculation with all the electrons."}, "notes": ["Sites are numbered by element in the order of the structure's list, and are given only where an element's atoms differ by 0.05 e or more.", "A Bader charge is not an oxidation state: in a salt it's usually smaller, and in an alloy it also counts how the atoms share the space.", "Our own script averages the atoms' charges, and gives any maximum of the density on a bond between two like atoms of a non-metal or metalloid to those atoms.", "Electrons between the atoms, as in an electride, count as an atom's unless the density has a maximum there."], "values": {"mean_charges_e": {"Rh": 0.28, "Nb": 1.39, "Se": -0.74}, "charges_of_unlike_sites_e": {"Nb1": 1.36, "Nb2": 1.41}, "mean_basin_volumes_Å3": {"Rh": 15.6, "Nb": 14.4, "Se": 23.4}}, "structure": {"cell": {"a": 6.042, "c": 12.601}, "sites": [["Rh", "2c", "1/3", "2/3", 0.25], ["Nb", "2a", 0, 0, 0], ["Nb", "4f", "1/3", "2/3", 0.5008], ["Se", "12i", 0.0045, 0.3331, 0.8681]], "relaxed_in": "r²SCAN", "starting_structure": "a calculated one from the Materials Project"}, "ground_state": {"method": "r²SCAN", "program": "our DFT code", "energy_above_hull_meV_per_atom": 26, "magnetic_order": "none"}, "run_times": {"this_property": ["Our DFT code, r²SCAN single point with Bader charges (20 atoms, 256 k-points): 26 s on 16 vCPUs (AMD EPYC)."]}}